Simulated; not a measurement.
{"formula": "BiWO2", "space_group": "R-3m", "property": "band gap", "method": {"name": "HSE06, without phonons or spin–orbit coupling", "program": "dft", "known_error": "In our tests HSE06 left no gap in two magnets that are measured to have one of about 1 eV or more."}, "notes": ["The calculation keeps the crystal's symmetry, so it could miss a gap that needs orbitals or charges to order, or atoms to pair.", "Spin–orbit coupling, which is left out, can open a gap in a partly filled 4d or 5d shell.", "An atomic sphere holds only a third to three quarters of a 4d or 5d ion's spin.", "The remaining notes are on the crystal's structure and ground state.", "The magnetic orders were compared without spin–orbit coupling, which is strong on W, and can change which is lowest.", "r²SCAN+U can choose the wrong magnetic order, or give one to a crystal that really has none."], "caution": "The crystal's structure or ground state is in some doubt; see the notes after the results.", "structure": {"cell": {"a": 3.384, "c": 19.896}, "sites": [["Bi", "3a", 0, 0, 0], ["W", "3b", 0, 0, 0.5], ["O", "6c", 0, 0, 0.1203]], "relaxed_in": "r²SCAN+U (U = 3 eV on W)", "starting_structure": "a calculated one from the Alexandria database"}, "values": {"band_gap_eV": 0.0, "sizes_of_the_largest_moments_within_atomic_spheres_μB": {"W": 1.47}}, "ground_state": {"method": "r²SCAN+U", "program": "dft", "energy_above_hull_meV_per_atom": 305, "band_gap_eV": 0.0, "band_gap_with_spin_orbit_eV": 0.0, "magnetic_order": "antiferromagnetic", "kind_of_order_is_decided_in_this_method": false}, "notes_on_the_results": {"notes": ["The remaining notes are on the crystal's structure and ground state.", "The magnetic order is undecided, since the lowest states are too close to rank with confidence.", "In its magnetic order, a distortion strains the crystal by up to 0.5% and shifts atoms by up to 0.02 Å, which is averaged out in the structure that is given.", "The crystal comes out as a metal with its U, which suits insulators: a U favours moments, and an order of charges or orbitals that would open a gap can be missed.", "Spin–orbit coupling takes the ground state's density of states at the Fermi level from 0.13 to 0.17 per eV per atom.", "A U works against bonds between atoms of Mo or W, and favours moments in their place: in our tests with r²SCAN, it removed the pairs of MoO₂'s measured structure, and took the real La₂Mo₂O₇ from 9 to 67 meV per atom above the hull. Here such atoms have moments and lie near enough to bond, so those moments, the structure and any gap may be false, and the crystal may seem more stable than it is."]}, "run_times": {"this_property": ["HSE06 single point with band energies (16 atoms, 70 k-points, bands at 11 k-points, spin-polarised): 14 min on 16 vCPUs (AMD EPYC).", "PBEsol+U single point, 2 runs (16 atoms, 15 k-points, spin-polarised): 8 to 9 s each on 4 vCPUs (AMD EPYC).", "PBEsol+U search for the lowest filling of the orbitals (16 atoms, 15 k-points, spin-polarised, light settings): 8 s on 4 vCPUs (AMD EPYC).", "HSE06 single point (16 atoms, 70 k-points, spin-polarised): 7.0 min on 16 vCPUs (AMD EPYC).", "Together these used 5.6 vCPU-hours."]}}